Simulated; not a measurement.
{"formula": "CH6BeBr3P", "space_group": "Pc", "property": "electric field gradients and quadrupole couplings", "method": {"name": "r²SCAN+rVV10", "program": "dft", "known_error": "In our tests on 74 crystals, 83 quadrupole couplings of various elements lay typically 10% from the measured ones, and within 25% four times in five, though small ones can be far off."}, "notes": ["The gradients are for atoms at rest. Vzz is the tensor's principal value of largest size. A coupling is the size of eQVzz/h, for the isotope's tabulated quadrupole moment Q (Stone, IAEA, INDC(NDS)-0833, 2021). A site's number counts its element's sites in the structure's order.", "Our tests had no ²H. Where water or a CH₃, NH₃ or NH₄ group turns, a measured coupling is an average, and can be far smaller.", "The remaining notes are on the crystal's structure and ground state.", "The gap in r²SCAN+rVV10 is typically 20 to 30% too narrow, by our tests."], "caution": "Some of these results are doubtful; see the notes after them.", "values": {"sites": {"Be1": {"Vzz_1e21_V_per_m2": -0.2, "asymmetry": 0.82, "isotope": "9Be", "quadrupole_coupling_size_MHz": 0.262, "highest_NQR_line_MHz": 0.145}, "Be2": {"Vzz_1e21_V_per_m2": -0.29, "asymmetry": 0.52, "isotope": "9Be", "quadrupole_coupling_size_MHz": 0.365, "highest_NQR_line_MHz": 0.19}, "C1": {"Vzz_1e21_V_per_m2": 1.85, "asymmetry": 0.07}, "C2": {"Vzz_1e21_V_per_m2": 1.94, "asymmetry": 0.09}, "P1": {"Vzz_1e21_V_per_m2": 0.54, "asymmetry": 0.99}, "P2": {"Vzz_1e21_V_per_m2": -0.59, "asymmetry": 0.8}, "H1": {"Vzz_1e21_V_per_m2": 2.75, "asymmetry": 0.03, "isotope": "2H", "quadrupole_coupling_size_MHz": 0.19, "highest_NQR_line_MHz": 0.144}, "H2": {"Vzz_1e21_V_per_m2": 1.66, "asymmetry": 0.02, "isotope": "2H", "quadrupole_coupling_size_MHz": 0.114, "highest_NQR_line_MHz": 0.086}, "H3": {"Vzz_1e21_V_per_m2": 1.74, "asymmetry": 0.02, "isotope": "2H", "quadrupole_coupling_size_MHz": 0.12, "highest_NQR_line_MHz": 0.091}, "H4": {"Vzz_1e21_V_per_m2": 2.8, "asymmetry": 0.04, "isotope": "2H", "quadrupole_coupling_size_MHz": 0.194, "highest_NQR_line_MHz": 0.147}, "H5": {"Vzz_1e21_V_per_m2": 2.8, "asymmetry": 0.02, "isotope": "2H", "quadrupole_coupling_size_MHz": 0.194, "highest_NQR_line_MHz": 0.146}, "H6": {"Vzz_1e21_V_per_m2": 1.6, "asymmetry": 0.02, "isotope": "2H", "quadrupole_coupling_size_MHz": 0.111, "highest_NQR_line_MHz": 0.084}, "H7": {"Vzz_1e21_V_per_m2": 1.65, "asymmetry": 0.01, "isotope": "2H", "quadrupole_coupling_size_MHz": 0.114, "highest_NQR_line_MHz": 0.086}, "H8": {"Vzz_1e21_V_per_m2": 2.83, "asymmetry": 0.03, "isotope": "2H", "quadrupole_coupling_size_MHz": 0.195, "highest_NQR_line_MHz": 0.148}, "H9": {"Vzz_1e21_V_per_m2": 2.8, "asymmetry": 0.03, "isotope": "2H", "quadrupole_coupling_size_MHz": 0.193, "highest_NQR_line_MHz": 0.146}, "H10": {"Vzz_1e21_V_per_m2": 1.6, "asymmetry": 0.02, "isotope": "2H", "quadrupole_coupling_size_MHz": 0.11, "highest_NQR_line_MHz": 0.083}, "H11": {"Vzz_1e21_V_per_m2": 1.55, "asymmetry": 0.01, "isotope": "2H", "quadrupole_coupling_size_MHz": 0.107, "highest_NQR_line_MHz": 0.081}, "H12": {"Vzz_1e21_V_per_m2": 2.76, "asymmetry": 0.03, "isotope": "2H", "quadrupole_coupling_size_MHz": 0.191, "highest_NQR_line_MHz": 0.145}, "Br1": {"Vzz_1e21_V_per_m2": 21.0, "asymmetry": 0.92, "Vzz_axis": "at 30° to its shortest bond (to Be)", "isotope": "79Br", "quadrupole_coupling_size_MHz": 157, "highest_NQR_line_MHz": 88.7}, "Br2": {"Vzz_1e21_V_per_m2": 20.3, "asymmetry": 0.28, "Vzz_axis": "towards a neighbouring Be", "isotope": "79Br", "quadrupole_coupling_size_MHz": 152, "highest_NQR_line_MHz": 76.8}, "Br3": {"Vzz_1e21_V_per_m2": 21.9, "asymmetry": 0.93, "Vzz_axis": "at 29° to its shortest bond (to Be)", "isotope": "79Br", "quadrupole_coupling_size_MHz": 164, "highest_NQR_line_MHz": 93.0}, "Br4": {"Vzz_1e21_V_per_m2": 21.9, "asymmetry": 0.3, "Vzz_axis": "towards a neighbouring Be", "isotope": "79Br", "quadrupole_coupling_size_MHz": 163, "highest_NQR_line_MHz": 82.9}, "Br5": {"Vzz_1e21_V_per_m2": 20.7, "asymmetry": 0.14, "Vzz_axis": "towards a neighbouring Be", "isotope": "79Br", "quadrupole_coupling_size_MHz": 154, "highest_NQR_line_MHz": 77.4}, "Br6": {"Vzz_1e21_V_per_m2": 21.0, "asymmetry": 0.18, "Vzz_axis": "towards a neighbouring Be", "isotope": "79Br", "quadrupole_coupling_size_MHz": 156, "highest_NQR_line_MHz": 78.7}}}, "structure": {"cell": {"a": 7.933, "b": 5.797, "c": 17.524, "beta": 110.64}, "sites": [["Be", "2a", 0, 0.2302, 0], ["Be", "2a", 0.2414, 0.2588, 0.6447], ["C", "2a", 0.4686, 0.0685, 0.3614], ["C", "2a", 0.748, 0.4429, 0.1611], ["P", "2a", 0.4898, 0.0557, 0.4659], ["P", "2a", 0.7446, 0.4717, 0.2622], ["H", "2a", 0.3358, -0.0058, 0.8237], ["H", "2a", 0.388, 0.2311, 0.4834], ["H", "2a", 0.4309, 0.1538, 0.9867], ["H", "2a", 0.4831, 0.2479, 0.3464], ["H", "2a", 0.5721, 0.0387, 0.8518], ["H", "2a", 0.5692, 0.496, 0.2628], ["H", "2a", 0.6692, 0.0874, 0.5168], ["H", "2a", 0.768, 0.3879, 0.6388], ["H", "2a", 0.6203, 0.3703, 0.1219], ["H", "2a", 0.8191, 0.2753, 0.3089], ["H", "2a", 0.8478, 0.3394, 0.8034], ["H", "2a", 0.8592, 0.3305, 0.1628], ["Br", "2a", 0.0087, 0.0112, 0.6021], ["Br", "2a", 0.0346, 0.0371, 0.9021], ["Br", "2a", 0.2297, 0.4798, 0.0459], ["Br", "2a", 0.2231, 0.4314, 0.7486], ["Br", "2a", 0.4886, 0.0685, 0.6641], ["Br", "2a", 0.7495, 0.42, 0.9617]], "relaxed_in": "r²SCAN+rVV10", "starting_structure": "a calculated one from the Alexandria database"}, "ground_state": {"method": "r²SCAN+rVV10", "program": "dft", "energy_above_hull_meV_per_atom": 0, "magnetic_order": "none"}, "notes_on_the_results": {"notes": ["By Löwdin's projections, Br1's p orbital along the axis of Vzz holds 1.58 electrons, and the two across it 1.84 each on average; Br3's p orbital along the axis of Vzz holds 1.57 electrons, and the two across it 1.85 each on average; Br4's p orbital along the axis of Vzz holds 1.67 electrons, and the two across it 1.89 each on average. These counts move charge from anions to cations, so they compare only between sites with like neighbours, and to about 0.03 electron. In our tests such counts followed large changes of a gradient, but not always those of about 10%.", "Where the asymmetry is near 1, Vzz's sign and axis say little.", "The remaining notes are on the crystal's structure and ground state.", "The crystal's relaxation moved far from the starting structure."]}, "run_times": {"this_property": ["r²SCAN+rVV10 single point with electric field gradients (48 atoms, 60 k-points): 32 s on 16 vCPUs (AMD EPYC).", "r²SCAN+rVV10 single point (48 atoms, 60 k-points): 48 s on 16 vCPUs (AMD EPYC).", "Together these used 21 vCPU-minutes."]}}